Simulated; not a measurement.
{"formula": "Ti2WP2", "space_group": "P4/mbm", "property": "electric field gradients and quadrupole couplings", "method": {"name": "r²SCAN", "program": "dft", "known_error": "In our tests on 74 crystals, 83 quadrupole couplings of various elements lay typically 10% from the measured ones, and within 25% four times in five, though small ones can be far off."}, "notes": ["The gradients are for atoms at rest. Vzz is the tensor's principal value of largest size. A coupling is the size of eQVzz/h, for the isotope's tabulated quadrupole moment Q (Stone, IAEA, INDC(NDS)-0833, 2021).", "Spin–orbit coupling is left out, which can move the gradients at and beside W. In our tests it moved some heavy elements' by next to nothing, and Bi's in Bi₂Se₃ by over half.", "We haven't compared a gradient at W with measurement, so the known error doesn't cover it."], "caution": "Some of these results are doubtful; see the notes after them.", "values": {"sites": {"Ti": {"Vzz_1e21_V_per_m2": 1.58, "asymmetry": 0.07, "Vzz_axis": "along c", "isotope": "49Ti", "quadrupole_coupling_size_MHz": 9.44, "highest_NQR_line_MHz": 2.02}, "W": {"Vzz_1e21_V_per_m2": 0.2, "asymmetry": 0.0}, "P": {"Vzz_1e21_V_per_m2": 4.21, "asymmetry": 0.05}}}, "structure": {"cell": {"a": 6.399, "c": 3.437}, "sites": [["Ti", "4g", 0.1587, 0.6587, 0], ["W", "2b", 0, 0, 0.5], ["P", "4h", 0.3595, 0.8595, 0.5]], "relaxed_in": "r²SCAN", "starting_structure": "a calculated one from the Alexandria database"}, "ground_state": {"method": "r²SCAN", "program": "dft", "energy_above_hull_meV_per_atom": 129, "magnetic_order": "none"}, "notes_on_the_results": {"notes": ["At W and P, a coarser mesh of k-points may change the gradient by up to a quarter, or by 0.04 × 10²¹ V/m² where it is small."]}, "run_times": {"this_property": ["r²SCAN single point with electric field gradients (10 atoms, 2,754 k-points): 9 s on 16 vCPUs (AMD EPYC).", "r²SCAN single point with electric field gradients (10 atoms, 1,274 k-points): 39 s on 4 vCPUs (Intel Xeon).", "Together these used 5.0 vCPU-minutes."]}}